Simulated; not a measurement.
{"formula": "KTl2In3Br6", "space_group": "C2/m", "property": "relaxed structure and formation energy", "method": {"name": "r²SCAN+rVV10", "program": "our DFT code"}, "notes": ["A learned potential took the relaxation's first steps, and DFT finished it. No distortion of lower symmetry was looked for, except any that an order of spins or orbitals brings, so the crystal may be unstable against one.", "The values with spin–orbit coupling rest on a further run, with no atom moved. All the others leave it out. In our tests on six compounds, our DFT code and VASP differed by 0.01 eV per atom on average in the coupling's effect on the formation energy.", "The hull is built from a list of measured and predicted phases of these elements, in the same method. Most of those were relaxed by a learned potential and then loosely by DFT, which in a few left the potential's cell as it was.", "Without spin–orbit coupling, which lowers free atoms of Tl, Pb, Bi and Po, the cohesive energy is too high.", "A label such as In1 counts that element's sites, in the structure's order.", "The formation energy is relative to bcc K, hcp Tl, fcc In and solid Br₂.", "Our list of phases has no other structure of this formula, so none was compared.", "Without spin–orbit coupling, the gap in r²SCAN+rVV10 of a halide of Tl or Pb is typically about 10% too narrow.", "With spin–orbit coupling a gap in r²SCAN+rVV10 is usually too narrow, so it needn't be nearer the real one than the gap without."], "caution": "Some of these results are doubtful; see the notes after them.", "structure": {"cell": {"a": 18.843, "b": 4.879, "c": 8.779, "beta": 91.96}, "sites": [["K", "2a", 0, 0, 0], ["Tl", "4i", 0.3175, 0, 0.7456], ["In", "2c", 0, 0, 0.5], ["In", "4i", 0.3314, 0, 0.2445], ["Br", "4i", 0.1661, 0, -0.007], ["Br", "4i", 0.1675, 0, 0.5012], ["Br", "4i", 0.4962, 0, 0.2451]], "relaxed_in": "r²SCAN+rVV10", "before_relaxation": {"source": "a calculated one from the Alexandria database", "space_group": "C2/m", "cell": {"a": 20.662, "b": 4.738, "c": 9.483, "beta": 103.19}, "sites": [["K", "2a", 0, 0, 0], ["Tl", "4i", 0.3334, 0, 0.6696], ["In", "2c", 0, 0, 0.5], ["In", "4i", 0.3343, 0, 0.1682], ["Br", "4i", 0.1649, 0, 0.0772], ["Br", "4i", 0.1659, 0, 0.5817], ["Br", "4i", 0.4987, 0, 0.2469]]}}, "values": {"formation_energy_eV_per_atom": -0.975, "energy_above_hull_meV_per_atom": 44, "cohesive_energy_eV_per_atom": 2.85, "band_gap_eV": 2.04, "gap_is_direct": true, "least_direct_gap_eV": 2.04, "density_g_per_cm3": 5.24, "volume_Å3_per_atom": 33.61, "magnetic_order": "none", "formation_energy_with_spin_orbit_eV_per_atom": -0.942, "band_gap_with_spin_orbit_eV": 1.87, "least_direct_gap_with_spin_orbit_eV": 1.92, "dimensions_of_bonding": 3, "is_polar": false, "nearest_neighbours_Å": {"In–Br": 3.11, "K–Br": 3.13, "Tl–Br": 3.28}, "neighbours": {"K": "6 Br (2 at 3.13 and 4 at 3.26 Å) [KBr₆ octahedron, angles 83 to 97°]", "Tl": "7 Br at 3.28 to 3.64 Å and 2 In at 3.72 Å", "In1": "6 Br (2 at 3.16 and 4 at 3.31 Å) [InBr₆ octahedron, angles 85 to 95°]", "In2": "5 Br (1 at 3.11, 2 at 3.21 and 2 at 3.31 Å) and 2 Tl at 3.72 Å [1 more Br at 3.76 Å]", "Br1": "1 K at 3.13 Å, 2 In at 3.21 Å and 3 Tl (2 at 3.36 and 1 at 3.64 Å)", "Br2": "3 In (1 at 3.16 and 2 at 3.31 Å) and 3 Tl (2 at 3.28 and 1 at 3.49 Å)", "Br3": "3 In (1 at 3.11 and 2 at 3.31 Å), 2 K at 3.26 Å and 1 Tl at 3.51 Å"}, "lowest_mixture_of_other_formulas": [{"formula": "InBr", "space_group": "Cmcm", "share_of_atoms": 0.5, "formation_energy_eV_per_atom": -0.741, "structure_is_from": "the Materials Project"}, {"formula": "TlBr", "space_group": "Pm-3m", "share_of_atoms": 0.333, "formation_energy_eV_per_atom": -0.954, "structure_is_from": "the Materials Project"}, {"formula": "KBr", "space_group": "Fm-3m", "share_of_atoms": 0.167, "formation_energy_eV_per_atom": -1.979, "structure_is_from": "the Materials Project"}], "energy_above_that_mixture_meV_per_atom": 44}, "notes_on_the_results": {"notes": ["The crystal's relaxation moved far from the starting structure.", "Through its 7 Br, Tl shares edges with 6 Tl and 6 In, and corners with 6 In. Through its 6 Br, In1 shares edges with 4 Tl and 6 In, and corners with 2 Tl. Through its 5 Br, In2 shares edges with 4 Tl and 4 In, and corners with 5 Tl. That count leaves out K.", "No moments survive from a start with parallel spins.", "The band gap is direct, at a point near k = (0.55, 0.45, 0). Here k is in the reciprocal axes of the conventional cell."], "on_the_method": {"known_error": "On compounds with a large volume per atom in our tests, it missed measured formation enthalpies by 0.06 eV per atom and volumes by 1.7% on average. Its competing phases and elements may have used any of our builds. Put on one zero, their energies agreed within 0.13 meV per atom in nine of ten, but about one magnetic run in fifty ended in another state."}}, "run_times": {"relaxation_and_ground_state": ["The learned potential PET-MAD, first guess at the structure, which DFT may not use (12 atoms): 10 s on 4 vCPUs (Intel Xeon).", "Our DFT code, r²SCAN+rVV10 single point, 2 runs (12 atoms): 7 s (16 k-points) and 14 s (25 k-points, spin-polarised) on 4 vCPUs (Intel Xeon).", "Our DFT code, r²SCAN+rVV10 relaxation, 3 runs (12 atoms): from 7 s (24 k-points, 6 steps) to 19 s (25 k-points, 16 steps) on 16 vCPUs, summing to 33 s.", "Our DFT code, r²SCAN+rVV10 single point with band energies, 4 runs (12 atoms, 24 k-points): from 5 s (bands at 36 k-points) to 10 s (bands at 78 k-points) on 16 vCPUs (Intel Xeon), summing to 31 s.", "Our DFT code, r²SCAN+rVV10+SOC single point with band energies, 2 runs (12 atoms, 16 k-points): 14 s (bands at 11 k-points) and 16 s (with a search for the band edges over many further k-points) on 16 vCPUs (Intel Xeon).", "Together these used 27 vCPU-minutes."]}}